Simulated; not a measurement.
{"formula": "LaGaTiO5", "space_group": "C2/c", "property": "infrared spectrum", "method": {"name": "r²SCAN, from the harmonic vibrations at Γ and the Born charges", "program": "dft", "known_error": "In our tests of r²SCAN on 200 measured infrared and Raman lines of 41 crystals, half of the frequencies were within 1.6% and nine in ten within 7%, soft ones worst, but no intensity was compared with a measurement."}, "notes": ["By symmetry, the optical modes are 9Ag + 12Bg, seen in Raman spectra alone; and 11Au + 13Bu, seen in infrared spectra alone.", "Only a few kinds of bond are examined in naming a mode's motion, so it may also stretch others.", "The lines are at their harmonic, transverse frequencies. Stability away from Γ wasn't calculated. Intensities are areas, averaged over directions and for a mole of the formula as it's written. A relative one has the largest as 100, and is null where symmetry forbids the line. Brackets give the direction of the field that is absorbed. Only the main shares of the kinetic energy are given.", "The remaining notes are on the crystal's structure and ground state.", "In a wide-gap oxide of Ti, V, Nb, Ta, Mo or W, the gap in r²SCAN is typically 0 to 15% below the measured edge of absorption, by our tests."], "caution": "Some of these results are doubtful; see the notes after them.", "structure": {"cell": {"a": 6.709, "b": 9.115, "c": 7.216, "beta": 112.3}, "sites": [["La", "4e", 0, 0.3304, 0.25], ["Ga", "4e", 0, 0.6842, 0.25], ["Ti", "4a", 0, 0, 0], ["O", "4e", 0, 0.0655, 0.25], ["O", "8f", 0.1034, 0.2029, 0.5965], ["O", "8f", 0.1937, 0.4435, 0.9256]], "relaxed_in": "r²SCAN", "starting_structure": "a calculated one from the Alexandria database"}, "values": {"infrared_active_lines": 24, "strongest_line_cm-1": 267, "its_intensity_km_per_mol": 1410, "total_intensity_km_per_mol": 10869, "highest_polar_longitudinal_frequency_cm-1": 763, "lines": [{"frequency_cm-1": 43, "symmetry": "Bg", "relative_intensity": null, "raman_active": true, "kinetic_energy": "La 85%"}, {"frequency_cm-1": 57, "symmetry": "Bu (⊥ b)", "relative_intensity": 38, "raman_active": false, "kinetic_energy": "La 43%, O 38%"}, {"frequency_cm-1": 92, "symmetry": "Bu (⊥ b)", "relative_intensity": 82, "raman_active": false, "kinetic_energy": "Ti 83%", "motion": "stretches Ti–O"}, {"frequency_cm-1": 102, "symmetry": "Bg", "relative_intensity": null, "raman_active": true, "kinetic_energy": "O 55%, Ga 40%"}, {"frequency_cm-1": 120, "symmetry": "Ag", "relative_intensity": null, "raman_active": true, "kinetic_energy": "La 69%, Ga 18%"}, {"frequency_cm-1": 143, "symmetry": "Bu (⊥ b)", "relative_intensity": 15, "raman_active": false, "kinetic_energy": "Ga 40%, La 37%"}, {"frequency_cm-1": 144, "symmetry": "Au (∥ b)", "relative_intensity": 2, "raman_active": false, "kinetic_energy": "La 34%, Ti 29%, Ga 19%"}, {"frequency_cm-1": 147, "symmetry": "Bg", "relative_intensity": null, "raman_active": true, "kinetic_energy": "La 70%, Ga 22%"}, {"frequency_cm-1": 173, "symmetry": "Bu (⊥ b)", "relative_intensity": 39, "raman_active": false, "kinetic_energy": "O 59%"}, {"frequency_cm-1": 196, "symmetry": "Bg", "relative_intensity": null, "raman_active": true, "kinetic_energy": "O 56%, La 22%, Ga 22%"}, {"frequency_cm-1": 198, "symmetry": "Au (∥ b)", "relative_intensity": 1, "raman_active": false, "kinetic_energy": "O 78%"}, {"frequency_cm-1": 203, "symmetry": "Ag", "relative_intensity": null, "raman_active": true, "kinetic_energy": "Ga 47%, La 27%, O 26%"}, {"frequency_cm-1": 204, "symmetry": "Bu (⊥ b)", "relative_intensity": 18, "raman_active": false, "kinetic_energy": "O 69%, Ga 16%"}, {"frequency_cm-1": 226, "symmetry": "Bg", "relative_intensity": null, "raman_active": true, "kinetic_energy": "Ga 45%, O 42%"}, {"frequency_cm-1": 246, "symmetry": "Au (∥ b)", "relative_intensity": 87, "raman_active": false, "kinetic_energy": "O 69%"}, {"frequency_cm-1": 248, "symmetry": "Ag", "relative_intensity": null, "raman_active": true, "kinetic_energy": "O 91%"}, {"frequency_cm-1": 267, "symmetry": "Bu (⊥ b)", "relative_intensity": 100, "raman_active": false, "kinetic_energy": "O 82%"}, {"frequency_cm-1": 286, "symmetry": "Bg", "relative_intensity": null, "raman_active": true, "kinetic_energy": "O 65%, Ga 33%"}, {"frequency_cm-1": 295, "symmetry": "Bu (⊥ b)", "relative_intensity": 58, "raman_active": false, "kinetic_energy": "O 51%, Ti 37%"}, {"frequency_cm-1": 306, "symmetry": "Au (∥ b)", "relative_intensity": 3, "raman_active": false, "kinetic_energy": "O 48%, Ti 42%"}, {"frequency_cm-1": 316, "symmetry": "Au (∥ b)", "relative_intensity": 35, "raman_active": false, "kinetic_energy": "Ti 63%, O 37%"}, {"frequency_cm-1": 330, "symmetry": "Bu (⊥ b)", "relative_intensity": 11, "raman_active": false, "kinetic_energy": "O 69%, Ti 27%"}, {"frequency_cm-1": 332, "symmetry": "Bu (⊥ b)", "relative_intensity": 22, "raman_active": false, "kinetic_energy": "Ti 45%, O 33%, Ga 17%"}, {"frequency_cm-1": 332, "symmetry": "Ag", "relative_intensity": null, "raman_active": true, "kinetic_energy": "O 100%"}, {"frequency_cm-1": 336, "symmetry": "Bg", "relative_intensity": null, "raman_active": true, "kinetic_energy": "O 95%"}, {"frequency_cm-1": 363, "symmetry": "Au (∥ b)", "relative_intensity": 14, "raman_active": false, "kinetic_energy": "O 56%, Ti 27%, Ga 17%", "motion": "stretches Ti–O"}, {"frequency_cm-1": 371, "symmetry": "Ag", "relative_intensity": null, "raman_active": true, "kinetic_energy": "O 85%"}, {"frequency_cm-1": 386, "symmetry": "Bu (⊥ b)", "relative_intensity": 40, "raman_active": false, "kinetic_energy": "O 57%, Ga 24%, Ti 18%", "motion": "stretches Ti–O"}, {"frequency_cm-1": 401, "symmetry": "Au (∥ b)", "relative_intensity": 16, "raman_active": false, "kinetic_energy": "O 77%, Ti 21%"}, {"frequency_cm-1": 410, "symmetry": "Ag", "relative_intensity": null, "raman_active": true, "kinetic_energy": "O 100%"}, {"frequency_cm-1": 415, "symmetry": "Bg", "relative_intensity": null, "raman_active": true, "kinetic_energy": "O 88%"}, {"frequency_cm-1": 421, "symmetry": "Au (∥ b)", "relative_intensity": 1, "raman_active": false, "kinetic_energy": "O 71%, Ti 27%"}, {"frequency_cm-1": 447, "symmetry": "Bg", "relative_intensity": null, "raman_active": true, "kinetic_energy": "O 96%"}, {"frequency_cm-1": 475, "symmetry": "Bu (⊥ b)", "relative_intensity": 71, "raman_active": false, "kinetic_energy": "O 98%", "motion": "stretches Ti–O"}, {"frequency_cm-1": 492, "symmetry": "Ag", "relative_intensity": null, "raman_active": true, "kinetic_energy": "O 94%"}, {"frequency_cm-1": 536, "symmetry": "Au (∥ b)", "relative_intensity": 17, "raman_active": false, "kinetic_energy": "Ti 58%, O 41%"}, {"frequency_cm-1": 573, "symmetry": "Bu (⊥ b)", "relative_intensity": 50, "raman_active": false, "kinetic_energy": "O 89%", "motion": "stretches Ga–O"}, {"frequency_cm-1": 606, "symmetry": "Bg", "relative_intensity": null, "raman_active": true, "kinetic_energy": "O 93%", "motion": "stretches Ga–O"}, {"frequency_cm-1": 609, "symmetry": "Au (∥ b)", "relative_intensity": 38, "raman_active": false, "kinetic_energy": "O 86%", "motion": "stretches Ga–O"}, {"frequency_cm-1": 626, "symmetry": "Bg", "relative_intensity": null, "raman_active": true, "kinetic_energy": "O 90%", "motion": "stretches Ga–O and Ti–O"}, {"frequency_cm-1": 651, "symmetry": "Ag", "relative_intensity": null, "raman_active": true, "kinetic_energy": "O 91%", "motion": "stretches Ga–O"}, {"frequency_cm-1": 664, "symmetry": "Bu (⊥ b)", "relative_intensity": 10, "raman_active": false, "kinetic_energy": "O 91%", "motion": "stretches Ga–O"}, {"frequency_cm-1": 732, "symmetry": "Au (∥ b)", "relative_intensity": 0, "raman_active": false, "kinetic_energy": "O 97%", "motion": "stretches Ga–O and Ti–O"}, {"frequency_cm-1": 758, "symmetry": "Ag", "relative_intensity": null, "raman_active": true, "kinetic_energy": "O 100%", "motion": "stretches Ga–O and Ti–O"}, {"frequency_cm-1": 822, "symmetry": "Bg", "relative_intensity": null, "raman_active": true, "kinetic_energy": "O 97%", "motion": "stretches Ti–O"}]}, "ground_state": {"method": "r²SCAN", "program": "dft", "energy_above_hull_meV_per_atom": 30, "magnetic_order": "none"}, "notes_on_the_results": {"notes": ["The second strongest line, at 246 cm⁻¹, is 87% as strong as the strongest, so a small error could make them change places.", "The Born charges, as means over directions and each element's atoms, are 4.17 for La, 3.05 for Ga, 6.12 for Ti and −2.67 for O. A line's dipole needn't follow from the mean Born charges, since their principal values run from 4.86 to 7.69 for Ti and from −5.94 to −1.21 for O."]}, "run_times": {"this_property": ["r²SCAN DFPT Γ-point phonons, permittivity and Born charges with their ground state (16 atoms, 48 k-points, further k-points of its own for the field's response): 44 s on 16 vCPUs (AMD EPYC).", "r²SCAN DFPT Γ-point phonons with their ground state (16 atoms, 175 k-points): 1.9 min on 16 vCPUs (AMD EPYC).", "Together these used 43 vCPU-minutes."]}}